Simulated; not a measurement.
{"formula": "BaPtWO6", "space_group": "P312", "property": "orbital make-up of the electronic states", "method": {"name": "r²SCAN, with Löwdin's projections of the states", "program": "our DFT code", "known_error": "In our tests on 61 crystals, our DFT code and VASP agreed within 0.05 eV on a centre and 1 point on a share nine times in ten, but another choice of orbitals often changes a share by 10 to 60% of itself, and typically moves a centre by 0.1 eV, or by 0.3 for an early metal's d and 0.7 for a metal's p."}, "notes": ["Our DFT code projects the states on free atoms' orbitals, made orthogonal by Löwdin's method, and our own script averages over energy, so counts and shares are approximate.", "A shell's centre is the mean energy of the middle 80% of its filled states, over all its element's atoms, and its marks are the means around their 10% and 90% points. Its count includes its share of the bonds, so a formally empty shell has one too.", "What a shell has below the lowest energy that is counted, as in the 2s bands of N, O and F, is left out, so its count can be short.", "Energies are from the valence-band top, and states are counted down to −12 eV, or −17 for Ba 5p. A shell may have gaps between its marks, so its centre is a mean and needn't be a level. Weight in a distant band can pull a mark far out, and the centre too.", "The shares of the highest filled and the lowest empty state are means over any states that are degenerate with them. Those within 0.3 eV can differ, since a flatter band nearby can outweigh that state.", "The rest of the states lies in shells that aren't named, such as most elements' outer s, or in no orbital, as between the atoms. Most metals' empty p shells aren't projected on, so their neighbours' counts and shares take in part of that weight.", "The empty d shell of Ba is projected on for the shares, and not for the counts.", "The d shell of Ba is wide enough to take in part of the neighbours' states, so its weight in the filled states can be too high.", "These states are calculated without spin–orbit coupling, which would split Ba 5p, Pt 5d and W 5d.", "The remaining notes are on the crystal's structure and ground state.", "In our tests on compounds of Rh, Ir, Pd, Pt or Au with oxygen or a halogen, the gap in r²SCAN was typically 30 to 50% narrower than HSE06's, which may itself be too wide.", "With spin–orbit coupling a gap in r²SCAN is usually too narrow, so it needn't be nearer the real one than the gap without."], "values": {"filled_shells": {"Ba 5p": {"electrons_per_atom": 5.9, "centre_eV": -11.11, "lower_mark_eV": -11.2, "upper_mark_eV": -10.0}, "Pt 5d": {"electrons_per_atom": 7.6, "centre_eV": -3.6, "lower_mark_eV": -6.5, "upper_mark_eV": -0.4}, "W 5d": {"electrons_per_atom": 3.1, "centre_eV": -5.1, "lower_mark_eV": -6.6, "upper_mark_eV": -2.0}, "O 2p": {"electrons_per_atom": 4.9, "centre_eV": -3.49, "lower_mark_eV": -6.3, "upper_mark_eV": -1.2}}, "shares_within_0.3_eV_of_the_valence_band_top_percent": {"O 2p": 55, "Pt 5d": 41, "W 5d": 2, "Ba 5d": 1, "the rest": 2}, "shares_within_0.3_eV_of_the_conduction_band_bottom_percent": {"W 5d": 36, "O 2p": 32, "Pt 5d": 24, "Ba 5d": 2, "the rest": 6}, "shares_of_the_highest_filled_state_percent": {"O 2p": 60, "Pt 5d": 38, "the rest": 2}, "shares_of_the_lowest_empty_state_percent": {"O 2p": 32, "W 5d": 30, "Pt 5d": 29, "Ba 5d": 4, "the rest": 5}}, "structure": {"cell": {"a": 5.294, "c": 5.704}, "sites": [["Ba", "1a", 0, 0, 0], ["Pt", "1d", "1/3", "2/3", 0.5], ["W", "1f", "2/3", "1/3", 0.5], ["O", "6l", 0.388, 0.0126, 0.689]], "relaxed_in": "r²SCAN", "starting_structure": "a calculated one from the Alexandria database"}, "ground_state": {"method": "r²SCAN", "program": "our DFT code", "energy_above_hull_meV_per_atom": 109, "magnetic_order": "none"}, "notes_on_the_results": {"notes": ["The highest energy at which Ba 5p holds most of the states is −10.93 eV, and the next band begins 4.15 eV above that."]}, "run_times": {"this_property": ["Our DFT code, r²SCAN single point with density of states, 2 runs (9 atoms, 180 k-points, 1,440-point k-mesh for the density of states): 13 to 14 s each on 16 vCPUs (AMD EPYC).", "Of these, the runs added for the analysis of the shells (methods run: r²SCAN) used 3.5 vCPU-minutes.", "Of these, the runs added for the analysis of the band edges (methods run: r²SCAN) used 3.7 vCPU-minutes.", "A calculation may also rest on runs that weren't added for it."]}}